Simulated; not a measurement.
{"formula": "CoNi", "space_group": "P4/mmm", "property": "surface energy and work function", "of": {"face": "(1 0 0)", "termination": "half a plane of Co, with Ni at 1.21 Å beneath it as cut"}, "method": {"name": "r²SCAN on a slab", "program": "dft", "known_error": "In our r²SCAN tests on four faces of Fe and Ni, work functions were 0.25 to 1.0 eV too low, and Fe's mean surface energy matched measurement; other magnets' are untested."}, "notes": ["The slab was started in the crystal's magnetic order, and no other was tried at the face.", "The surface stress is rough: in our test on one face of a metal, it went from 0.8 to 1.9 N/m with the mesh and the thickness.", "The moments are sizes, for each element's outermost atoms, however deep those lie. Each is within a sphere whose radius is about 0.4 of its atom's shortest bond, so a change in that bond at the face changes the value by that alone.", "The cut leaves half of one plane on each side, and a face that ends in a whole plane can have very different values.", "The cut breaks 45.7 Co–Ni (2.49 Å), 11.4 Co–Co (2.43 Å) and 11.4 Ni–Ni (2.43 Å) bonds per nm², for the two new faces together.", "The slab is bare and stoichiometric. A learned potential (PET-OMat) chose its cut and starting positions, from which r²SCAN relaxed it. A reconstruction may have been missed, and no other thickness was tried.", "The remaining notes are on the crystal's structure and ground state.", "r²SCAN puts the magnetic metals Cr, Fe and Co too low in energy beside many of their compounds, so one that has been made can seem unstable, most of all where that element is among its competing phases.", "r²SCAN can give a metal moments that are too large, or that the real one lacks, and can choose the wrong order."], "structure": {"cell": {"a": 2.43, "c": 3.602}, "sites": [["Co", "1a", 0, 0, 0], ["Ni", "1d", 0.5, 0.5, 0.5]], "relaxed_in": "r²SCAN", "starting_structure": "a calculated one from the Alexandria database", "slab": {"atoms": 24, "thickness_A": 14.6, "surface_cell": {"a": 2.43, "b": 7.2, "gamma": 90.0}}}, "values": {"surface_energy_J_per_m2": 2.66, "work_function_eV": 4.52, "tensile_surface_stress_averaged_over_directions_N_per_m": 2.0, "outer_atoms_move_out_from_slab_middle_A": {"Co": -0.15}, "moment_within_spheres_of_topmost_atoms_μB": {"Co": 2.05, "Ni": 0.87}, "their_moment_within_spheres_in_the_crystal_μB": {"Co": 2.0, "Ni": 0.78}}, "ground_state": {"method": "r²SCAN", "program": "dft", "energy_above_hull_meV_per_atom": 12, "magnetic_order": "ferromagnetic"}, "notes_on_the_results": {"notes": ["Another cut of this face gives 2.6 J/m², as the mean of its two sides.", "The remaining notes are on the crystal's structure and ground state.", "The crystal lies 12 meV per atom above another structure of this formula, one from our own calculations in space group Pmma."]}, "run_times": {"this_property": ["The learned potential PET-OMat, first guess at the structure, which DFT may not use (2 atoms): 7 s on 4 vCPUs (AMD EPYC).", "The learned potential PET-OMat, screening and relaxations of candidate slabs, 3 runs (at most 96 atoms): from 20 s (1 face) to 54 s (12 faces) on 16 vCPUs (AMD EPYC), summing to 1.8 min.", "r²SCAN relaxation in a fixed cell, 4 runs (spin-polarised, cell with vacuum): from 22 s (8 atoms, 225 k-points, 4 steps) to 46 s (24 atoms, 75 k-points, 5 steps) on 16 vCPUs (AMD EPYC), summing to 2.3 min.", "r²SCAN single point, 3 runs (spin-polarised, cell with vacuum): from 39 s (14 atoms, 299 k-points) to 70 s (24 atoms, 184 k-points) on 16 vCPUs (AMD EPYC), summing to 2.6 min.", "r²SCAN single point, 5 runs (spin-polarised): from 23 s (2 atoms, 9,522 k-points) to 70 s (8 atoms, 529 k-points, cell with vacuum) on 4 vCPUs (AMD EPYC), summing to 3.7 min.", "Together these used 2.0 vCPU-hours.", "These runs were for 4 cuts of its faces together."]}}